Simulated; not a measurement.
{"property": "hyperfine couplings of a paramagnetic defect, as ESR and ENDOR would see them", "host": "cubic BN", "formula": "BN", "defect": "an interstitial H", "symbol": "H_i", "charge": 0, "spin_S": "1/2", "method": "Every coupling is calculated by DFT, and not measured, in the plane-wave PAW program VASP 6.6.1 (a patched build), with the tensors as in Szász, Hornos, Marsman and Gali (Phys. Rev. B 88, 075202). Each is under its method's name: the screened hybrid HSE06; DD-PBE0, an unscreened hybrid with a share of 1/ε∞ = 0.224 of exact exchange (with ε∞ from r²SCAN in our DFT code); the meta-GGA r²SCAN; or the GGA PBEsol. With less exact exchange a trapped carrier tends to spread further. The cell has 216 sites, on r²SCAN's lattice from our DFT code, with the Γ point alone, a cutoff of 400 eV and the PAW files B, H and N. The starting structure and the spin came from an earlier search over sites, shapes and spins, in r²SCAN and HSE06 in our DFT code. HSE06 relaxed it at that spin, aiming at forces under 0.05 eV/Å. Each method was then made self-consistent at that one structure and spin, from HSE06's orbitals. The contact term includes VASP's perturbative term for the core's polarisation at B and N, which VASP finds with a GGA's potential in every method. The calculation is scalar-relativistic, with no spin–orbit coupling, and so has no g shift and no orbital term. It has no vibrations either. Nuclear spins, moments and abundances are from EasySpin's table, after Stone (IAEA INDC(NDS)-0658 and 0650).", "lab_check": "For nuclei other than transition-metal guests' own, the method passed its check against 73 measured couplings of 45 centres: HSE06's median error in a coupling's size was 7%, with 65 within 30%. DD-PBE0's was 7%, r²SCAN's 10% and PBEsol's 19%. HSE06's median error in 16 measured quadrupole couplings' sizes was 8%, and 58 of 71 centres had the point group of their source's model. Signs weren't checked, and many of the measured values were read from abstracts or from others' tables. Another 8 measured centres have no finished calculation.", "known_error": "In tests in HSE06 on a few centres, the largest coupling of the atom with the most spin changed by up to 7% in a cell twice as large (5 centres, in SiC, AlN, Si₃N₄ and HfO₂), by up to 3% with a higher cutoff and finer grids (9 centres), and by under 1% when relaxed further (10). In the first two of those tests, weaker couplings changed by up to 11% and 6%. All of those were at the Γ point. For five more centres in smaller cells of InGaZnO₄, In₂O₃ and ZnO, three of them at a mean-value point, the higher cutoff and finer grids changed none by over 4%. In narrower gaps the spin reaches further, and the errors are larger: for Se⁺ in Si, in PBEsol, 512 sites on a mesh changed the nearest Si's coupling by about 20%, and a weaker one by over a factor of two. Each PAW file was tested on a few small radicals or free ions, against all-electron X2C in PySCF in the same functional, with the coupling's operator by our own code. Each isotope below has VASP's error in a for the worst test with s-like spin, and for the worst with pure p or d spin, whose a comes from polarisation alone, where there was such a test. Those errors are percentages of the all-electron HSE06 value, and a positive one lies on the side away from zero. With p or d spin, much of r²SCAN's and PBEsol's difference from HSE06 in a is this error in the core's treatment, so b and the atoms' spins compare the functionals more fairly. The field gradients weren't tested in that way. Quadrupole couplings of B, Zn, Ga, Ge and In may be somewhat off. Searching 61 defects again, with three times the random moves, found a lower state at 7 of their 183 stable charges (4%).", "definitions": "Couplings are for H = S·A·I, with the state's whole spin S, and include the sign of the isotope's magnetic moment. The isotropic part a is the contact term. The axial part b is half of the dipolar principal value of largest size, so an axial tensor has a + 2b along its axis and a − b across it. At g = 2, 28.0 MHz splits a line by 1 mT. Vzz is the electric field gradient's principal value of largest size, and η is |Vxx − Vyy|/|Vzz|. In the methods other than HSE06, b and Vzz are from the principal values whose axes lie nearest to HSE06's. An atom's spin is the net spin, in electrons, of all the space that is nearer to it than to any other atom, so a vacancy's is shared among its neighbours. The parts by angular momentum are those within its PAW sphere, which misses much of a diffuse orbital and can take in some of a neighbour's. Places are in Å from the defect's middle. They and the axes are in the Cartesian frame of the primitive cell below. A small v is a vacancy.", "structure_in_HSE06": {"in_words": "One H lies between the sites, with 1 N at 1.05 Å and 1 B at 1.31 Å. Of the host's other atoms, these have drawn apart: B–N from 1.56 to 2.36 Å.", "atoms_as_element_x_y_z_spin": ["H 0.00 0.00 0.00 0.15", "N 0.61 0.61 0.61 0.16", "B -0.76 -0.76 -0.76 0.39", "B 1.38 1.38 -0.45 0.00", "B -0.45 1.38 1.38 0.00", "B 1.38 -0.45 1.38 0.00", "N -1.44 0.41 -1.44 0.01", "N 0.41 -1.44 -1.44 0.01", "N -1.44 -1.44 0.41 0.01"]}, "spin_on_all_atoms_by_element": {"HSE06": {"B": 0.56, "H": 0.15, "N": 0.28}, "DD-PBE0": {"B": 0.56, "H": 0.15, "N": 0.28}, "r²SCAN": {"B": 0.58, "H": 0.15, "N": 0.28}, "PBEsol": {"B": 0.57, "H": 0.13, "N": 0.29}}, "isotopes": {"¹H": {"I": "1/2", "γ/2π_MHz/T": 42.577, "natural_abundance_percent": 99.9885, "tests_on_radicals": {"with s-like spin": {"all_electron_a_in_HSE06_MHz": 1440, "VASP's_error_percent": {"HSE06": 0, "r²SCAN": 1, "PBEsol": 0}}}}, "¹¹B": {"I": "3/2", "γ/2π_MHz/T": 13.663, "Q_barn": 0.04059, "natural_abundance_percent": 80.1, "tests_on_radicals": {"with s-like spin": {"all_electron_a_in_HSE06_MHz": 375, "VASP's_error_percent": {"HSE06": 1, "r²SCAN": 2, "PBEsol": 4}}, "with pure p spin": {"all_electron_a_in_HSE06_MHz": -22.0, "VASP's_error_percent": {"HSE06": 99, "r²SCAN": -81, "PBEsol": 5}}, "VASP's_error_in_b_in_HSE06_percent": 2}}, "¹⁴N": {"I": "1", "γ/2π_MHz/T": 3.078, "Q_barn": 0.02044, "natural_abundance_percent": 99.632, "tests_on_radicals": {"with s-like spin": {"all_electron_a_in_HSE06_MHz": 127, "VASP's_error_percent": {"HSE06": 2, "r²SCAN": 13, "PBEsol": 5}}, "with pure p spin": {"all_electron_a_in_HSE06_MHz": 26.2, "VASP's_error_percent": {"HSE06": 6, "r²SCAN": 67, "PBEsol": 22}}, "VASP's_error_in_b_in_HSE06_percent": 3}}}, "about_the_shells": "No symmetry was imposed on the runs. The approximate point group has those of the crystal's operations that keep the nearby atoms within 0.07 Å (0.2 Å in a flexible network, if its bonds match), and the main spins and their couplings within 15%, in HSE06 or on a mesh if one was run. Spins and tensors are averaged over it, since the supercell and its k-point often have less symmetry than the defect. Where they split like nuclei by more than that, the group found is too low. A shell is the nuclei of one element that lie about as far from the defect's middle and whose principal values match within about 5% of the largest, by symmetry or by chance. Its values are their mean, and its place, neighbours and axis are those of one of them. Only the defect's own atoms, those with the most spin and the most strongly coupled are given, and none that lies nearly as close to the defect's image in the next cell. The values are for one frozen structure, whose spin can be gathered on fewer atoms than ESR finds. A real centre that hops or tunnels between like distortions shows their average, and one on another of the host's sites may differ.", "approximate_point_group": "C3v", "shells": [{"nucleus": "¹H", "count": 1, "role": "the defect's own", "place_Å": "0.00 0.00 0.00", "from_the_nearest_atom_with_the_most_spin_Å": 1.31, "neighbours": "1 N at 1.05 Å and 1 B at 1.31 Å", "spin_on_each_atom": {"HSE06": 0.153, "DD-PBE0": 0.152, "r²SCAN": 0.149, "PBEsol": 0.133}, "spin_in_its_sphere_in_HSE06": {"s": 0.008, "p": 0.044}, "isotropic_a_MHz": {"HSE06": 15.0, "DD-PBE0": 16.2, "r²SCAN": 24.8, "PBEsol": 34.7}, "axial_b_MHz": {"HSE06": 55.9, "DD-PBE0": 55.4, "r²SCAN": 56.3, "PBEsol": 45.5}, "principal_values_in_HSE06_MHz": [127, -40.9, -40.9], "axis_of_b_in_HSE06": "0.58 0.58 0.58"}, {"nucleus": "¹¹B", "count": 1, "role": "the one with the most spin in HSE06", "place_Å": "-0.76 -0.76 -0.76", "neighbours": "1 H at 1.31 Å and 3 N at 1.51 Å", "spin_on_each_atom": {"HSE06": 0.388, "DD-PBE0": 0.387, "r²SCAN": 0.392, "PBEsol": 0.338}, "spin_in_its_sphere_in_HSE06": {"s": 0.028, "p": 0.354}, "isotropic_a_MHz": {"HSE06": 62.3, "DD-PBE0": 60.6, "r²SCAN": 98.2, "PBEsol": 32.4}, "core's_part_of_a_in_HSE06_MHz": -72.0, "axial_b_MHz": {"HSE06": 47.9, "DD-PBE0": 47.8, "r²SCAN": 49.4, "PBEsol": 41.3}, "principal_values_in_HSE06_MHz": [158, 14.4, 14.4], "axis_of_b_in_HSE06": "0.58 0.58 0.58", "quadrupole_coupling_eQVzz/h_MHz": {"HSE06": -0.73, "DD-PBE0": -0.72, "r²SCAN": -0.84, "PBEsol": -0.3}, "η_in_HSE06": 0.0}, {"nucleus": "¹⁴N", "count": 1, "place_Å": "0.61 0.61 0.61", "from_the_nearest_atom_with_the_most_spin_Å": 2.36, "neighbours": "1 H at 1.05 Å and 3 B at 1.52 Å", "spin_on_each_atom": {"HSE06": 0.163, "DD-PBE0": 0.161, "r²SCAN": 0.16, "PBEsol": 0.133}, "spin_in_its_sphere_in_HSE06": {"s": 0.02, "p": 0.126}, "isotropic_a_MHz": {"HSE06": 58.6, "DD-PBE0": 57.8, "r²SCAN": 59.4, "PBEsol": 51.0}, "core's_part_of_a_in_HSE06_MHz": -10.0, "axial_b_MHz": {"HSE06": 10.6, "DD-PBE0": 10.6, "r²SCAN": 10.5, "PBEsol": 8.64}, "principal_values_in_HSE06_MHz": [79.9, 48.0, 48.0], "axis_of_b_in_HSE06": "0.58 0.58 0.58", "quadrupole_coupling_eQVzz/h_MHz": {"HSE06": 0.24, "DD-PBE0": 0.24, "r²SCAN": 0.35, "PBEsol": 0.53}, "η_in_HSE06": 0.0}, {"nucleus": "¹¹B", "count": 3, "place_Å": "-2.32 -2.32 -0.49", "from_the_nearest_atom_with_the_most_spin_Å": 2.23, "neighbours": "4 N at 1.54 to 1.57 Å", "spin_on_each_atom": {"HSE06": 0.022, "DD-PBE0": 0.022, "r²SCAN": 0.021, "PBEsol": 0.023}, "spin_in_its_sphere_in_HSE06": {"s": 0.003, "p": 0.003}, "isotropic_a_MHz": {"HSE06": 14.6, "DD-PBE0": 14.6, "r²SCAN": 15.0, "PBEsol": 13.9}, "core's_part_of_a_in_HSE06_MHz": -0.11, "axial_b_MHz": {"HSE06": -0.99, "DD-PBE0": -1.0, "r²SCAN": -0.94, "PBEsol": -1.0}, "principal_values_in_HSE06_MHz": [16.1, 15.1, 12.6], "axis_of_b_in_HSE06": "0.71 -0.71 0.00", "quadrupole_coupling_eQVzz/h_MHz": {"HSE06": -0.2, "DD-PBE0": -0.2, "r²SCAN": -0.22, "PBEsol": -0.22}, "η_in_HSE06": 0.03}, {"nucleus": "¹⁴N", "count": 3, "place_Å": "-3.21 0.42 -3.21", "from_the_nearest_atom_with_the_most_spin_Å": 3.66, "neighbours": "4 B at 1.55 to 1.56 Å", "spin_on_each_atom": {"HSE06": 0.009, "DD-PBE0": 0.009, "r²SCAN": 0.01, "PBEsol": 0.01}, "spin_in_its_sphere_in_HSE06": {"s": 0.003, "p": 0.005}, "isotropic_a_MHz": {"HSE06": 8.52, "DD-PBE0": 8.59, "r²SCAN": 9.16, "PBEsol": 11.0}, "core's_part_of_a_in_HSE06_MHz": -0.24, "axial_b_MHz": {"HSE06": 0.47, "DD-PBE0": 0.47, "r²SCAN": 0.47, "PBEsol": 0.42}, "principal_values_in_HSE06_MHz": [9.45, 8.06, 8.04], "axis_of_b_in_HSE06": "0.65 -0.38 0.65", "quadrupole_coupling_eQVzz/h_MHz": {"HSE06": -0.24, "DD-PBE0": -0.24, "r²SCAN": -0.23, "PBEsol": -0.21}, "η_in_HSE06": 0.14}, {"nucleus": "¹⁴N", "count": 3, "place_Å": "-1.44 0.41 -1.44", "from_the_nearest_atom_with_the_most_spin_Å": 1.51, "neighbours": "4 B at 1.51 to 1.57 Å", "spin_on_each_atom": {"HSE06": 0.013, "DD-PBE0": 0.013, "r²SCAN": 0.011, "PBEsol": 0.018}, "spin_in_its_sphere_in_HSE06": {"s": -0.002, "p": -0.002}, "isotropic_a_MHz": {"HSE06": -4.84, "DD-PBE0": -4.78, "r²SCAN": -3.2, "PBEsol": -3.52}, "core's_part_of_a_in_HSE06_MHz": -0.06, "axial_b_MHz": {"HSE06": 1.46, "DD-PBE0": 1.46, "r²SCAN": 1.48, "PBEsol": 1.32}, "principal_values_in_HSE06_MHz": [-6.74, -5.86, -1.91], "axis_of_b_in_HSE06": "0.63 0.45 0.63", "quadrupole_coupling_eQVzz/h_MHz": {"HSE06": 0.77, "DD-PBE0": 0.77, "r²SCAN": 0.78, "PBEsol": 0.72}, "η_in_HSE06": 0.64}, {"nucleus": "¹¹B", "count": 6, "place_Å": "-2.29 1.31 -0.48", "from_the_nearest_atom_with_the_most_spin_Å": 2.59, "neighbours": "4 N at 1.56 to 1.58 Å", "spin_on_each_atom": {"HSE06": 0.008, "DD-PBE0": 0.008, "r²SCAN": 0.008, "PBEsol": 0.009}, "spin_in_its_sphere_in_HSE06": {"s": 0.001, "p": 0.004}, "isotropic_a_MHz": {"HSE06": 4.11, "DD-PBE0": 4.09, "r²SCAN": 5.21, "PBEsol": 3.29}, "core's_part_of_a_in_HSE06_MHz": -0.63, "axial_b_MHz": {"HSE06": 0.95, "DD-PBE0": 0.94, "r²SCAN": 0.97, "PBEsol": 0.84}, "principal_values_in_HSE06_MHz": [6.0, 3.54, 2.79], "axis_of_b_in_HSE06": "0.83 -0.48 -0.29", "quadrupole_coupling_eQVzz/h_MHz": {"HSE06": -0.12, "DD-PBE0": -0.12, "r²SCAN": -0.12, "PBEsol": -0.13}}, {"nucleus": "¹¹B", "count": 3, "place_Å": "1.38 -0.45 1.38", "from_the_nearest_atom_with_the_most_spin_Å": 3.04, "neighbours": "4 N at 1.52 to 1.57 Å", "spin_on_each_atom": {"HSE06": 0.001, "DD-PBE0": 0.001, "r²SCAN": 0.001, "PBEsol": 0.003}, "spin_in_its_sphere_in_HSE06": {"s": -0.001, "p": -0.002}, "isotropic_a_MHz": {"HSE06": -4.18, "DD-PBE0": -4.03, "r²SCAN": -4.31, "PBEsol": -2.38}, "core's_part_of_a_in_HSE06_MHz": 0.34, "axial_b_MHz": {"HSE06": 1.05, "DD-PBE0": 1.05, "r²SCAN": 1.03, "PBEsol": 0.98}, "principal_values_in_HSE06_MHz": [-5.81, -4.65, -2.09], "axis_of_b_in_HSE06": "0.65 -0.38 0.65", "quadrupole_coupling_eQVzz/h_MHz": {"HSE06": 0.25, "DD-PBE0": 0.25, "r²SCAN": 0.25, "PBEsol": 0.22}, "η_in_HSE06": 0.89}], "agreement_between_methods": {"about": "Each is against HSE06. The overlap is 1 − Σ|s − s′|/Σ(|s| + |s′|) over all atoms, and is 1 where their spins are the same. The counts and the mean are over the shells above that have a principal value of 5 MHz or more in HSE06, and the mean is of the changes' sizes, in the principal value whose axis lies nearest to that of HSE06's largest. DD-PBE0 has nearly HSE06's share of exact exchange in this host, so their agreement is little test.", "DD-PBE0": {"overlap_of_the_atoms'_spins": 1.0, "shells_with_the_same_sign_of_a": "8 of 8", "same_strongest_shell": true, "mean_change_in_the_largest_principal_value_percent": 1}, "r²SCAN": {"overlap_of_the_atoms'_spins": 0.98, "shells_with_the_same_sign_of_a": "8 of 8", "same_strongest_shell": true, "mean_change_in_the_largest_principal_value_percent": 11}, "PBEsol": {"overlap_of_the_atoms'_spins": 0.9, "shells_with_the_same_sign_of_a": "8 of 8", "same_strongest_shell": false, "mean_change_in_the_largest_principal_value_percent": 19}}, "host_crystal": {"space_group": "F-43m", "primitive_cell_Å": ["1.8049 -1.8049 0.0000", "-1.8049 0.0000 -1.8049", "1.8049 1.8049 0.0000"], "supercell_matrix": [[-3, 0, 3], [-3, 0, -3], [-3, -6, -3]], "nearest_image_Å": 10.8}, "run_times": ["a rough start in PBEsol or PBEsol+U, an HSE06 relaxation, and the couplings in HSE06 and then in the three other methods, in VASP (217 atoms): 2,381 s on 16 vCPUs (AMD EPYC)."]}